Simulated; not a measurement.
{"material": "amorphous SiO₂/largely crystalline HfO₂ with an oxide layer of 75% Tl and 25% Ti", "family": "dipole layers between amorphous silica and largely crystalline hafnia", "design": {"dopant": "Tl", "codopant": "Ti", "share": 25}, "added_cations_1e14_per_cm2": {"Ti": 1.81, "Tl": 5.44}, "method": "Learned potentials made this structure. NEP89 quenched the two films, and PET-MAD relaxed them, and then, with every mass set to 25 u, melted the middle of the stack at 5000 K, held it at 3200 K for 4.5 ps, cooled it to 1400 K in 9 ps and then to 100 K, and relaxed it. r²SCAN at 500 eV (PAW, Γ point, dipole correction) then relaxed it for up to 12 steps, towards 0.12 eV/Å. Atoms tagged 0 stayed where the potentials put them, and those tagged 2 moved as one body. The undoped stacks' and crystalline oxides' values were calculated beforehand in the DFT code, with the same PAW files. A threshold shift is the vacuum step of a blank, which is the same stack with a layer of HfO₂, less this stack's.", "check_against_measurements": "This method missed its check: for six elements, differences between mean shifts were 0.32 V off, where 0.25 was allowed and predicting no change gives 0.44. That supports a large change's direction, and not its size. The other quantities are unchecked. Measured with Ti alone, in other stacks: about +0.25 V for 1 nm of its oxide (Maeng et al., Applied Physics Letters 96, 082905, 2010). No measured shift was compared for Tl.", "limits": "There is no silicon channel, gate metal or fixed charge, and the layer was put at the interface by hand. The potentials have no explicit long-range electrostatics. PET-MAD's energies favour large dipoles more than r²SCAN's do, so it probably exaggerates differences between layers. The slab's free faces can set its gap. The melt's height is fixed by an assumed volume for each oxide, which the added thickness mostly repeats.", "note": "This is one small glass. Its step scatters from glass to glass by 0.6 to 1.2 V, depending on the layer, so only the mean of many is a prediction. A state's shares are as the DFT code divides it among the atoms, and another division would give other shares.", "zero_of_the_shifts": "The blank only adds HfO₂ to HfO₂, which should shift nothing, yet its vacuum step lies 0.26 ± 0.05 V from that of the stack with no layer, for an unknown cause. So the zero of these shifts is unsure by about that much, and those from the blank were mostly more negative than the measured ones.", "threshold_shift_of_all_cells_V": {"mean": -0.962, "standard_error": 0.072, "cells": 125, "mean_from_the_stack_with_no_layer": -0.69}, "r2SCAN": {"vacuum_step_hafnia_less_silica_eV": -0.557, "slab_gap_eV": 3.122, "highest_filled_state_shares": {"Si": 0.0, "O": 0.6, "Hf": 0.04, "Ti": 0.0, "Tl": 0.35}, "lowest_empty_state_shares": {"Si": 0.0, "O": 0.21, "Hf": 0.03, "Ti": 0.71, "Tl": 0.05}, "threshold_shift_V": -1.525, "largest_force_left_eV_per_angstrom": 0.068, "dopants": {"Ti": {"effective_coordination_number": 4.66, "oxygen_bond_angstrom": 1.893, "share_of_its_oxygens_on_Si": 0.11, "share_of_its_oxygens_on_Hf": 0.78}, "Tl": {"effective_coordination_number": 3.34, "oxygen_bond_angstrom": 2.612, "share_of_its_oxygens_on_Si": 0.47, "share_of_its_oxygens_on_Hf": 0.63}}, "Si_O_Si_bridges": 45, "oxygens_on_one_Si": 6, "O_O_bonds": 0}, "structure_from_the_learned_potentials": {"cell_angstrom": [10.5, 10.5, 29.0], "elements": "Si Si Si O O Si O Si O O O O O Si O Si O Si O O O Si O O Si O O O O O Si Si Si O Si Si O Si O O O O Si O Si O O O O O Si Si O O O Si Si O O O Si O O Si O O O O O O O O Hf O O O Hf O O O O O O O O O O O Hf Hf O O O O Hf O Hf Hf Hf Hf Hf O O O O Hf O Hf O Hf Hf O O O O Hf O O Hf O Hf Hf Hf O O Hf Hf O Hf Hf O O O O Hf O O O O O O O O O Ti O O O Tl O O Tl Tl Tl Tl O Ti O Tl", "tags": "100000100111101010100010000011111100110000011010001111111110111101101000122212212212222111111221112121211212122211211122211221112212212111221221111111111111111", "positions_angstrom": [[4.335, 6.079, 11.85], [4.351, 6.326, 8.809], [2.448, 8.462, 7.961], [2.838, 4.144, 6.12], [7.627, 9.33, 5.263], [5.653, 1.527, 7.71], [5.282, 0.602, 8.998], [7.677, 0.293, 5.957], [6.146, 0.677, 6.391], [7.186, 1.293, 13.868], [5.763, 8.271, 13.735], [3.87, 6.371, 10.33], [7.972, 7.918, 12.16], [7.079, 5.138, 6.063], [8.499, 10.418, 11.921], [1.261, 4.443, 6.37], [2.027, 3.86, 10.38], [0.442, 7.311, 6.311], [4.453, 9.199, 10.557], [1.574, 8.473, 6.577], [0.241, 3.421, 5.569], [9.214, 2.897, 5.886], [7.493, 6.402, 14.269], [8.537, 1.519, 5.226], [8.112, 7.9, 5.893], [5.745, 7.101, 8.651], [7.882, 7.853, 7.514], [10.353, 6.924, 7.762], [9.892, 3.747, 10.141], [7.76, 2.466, 11.518], [9.912, 7.102, 9.369], [8.351, 9.037, 11.05], [6.806, 7.201, 13.066], [0.464, 6.047, 10.063], [7.291, 6.694, 8.503], [4.309, 4.074, 6.799], [5.968, 0.559, 11.576], [0.746, 2.424, 13.429], [3.362, 9.729, 8.308], [4.557, 2.524, 7.111], [8.149, 4.062, 5.501], [8.451, 0.153, 7.375], [8.473, 1.536, 8.243], [9.681, 8.528, 10.2], [2.986, 9.533, 9.939], [7.405, 5.312, 7.655], [1.825, 8.436, 9.5], [3.285, 7.091, 7.875], [7.002, 2.208, 8.313], [9.685, 7.836, 5.458], [5.734, 10.172, 10.247], [7.339, 1.067, 12.31], [8.392, 6.502, 9.652], [3.44, 6.934, 12.875], [9.18, 1.334, 9.702], [9.259, 2.465, 10.898], [2.78, 0.618, 12.413], [7.091, 9.296, 10.019], [10.102, 2.324, 12.296], [4.376, 4.826, 8.234], [2.814, 3.522, 11.771], [5.924, 6.291, 12.024], [4.034, 4.501, 12.06], [0.732, 4.491, 9.595], [0.984, 4.418, 7.99], [2.269, 10.493, 10.998], [3.594, 10.134, 13.382], [9.368, 2.627, 7.483], [1.487, 0.988, 13.307], [7.318, 6.586, 5.328], [1.026, 5.926, 5.733], [5.529, 4.662, 5.873], [1.24, 9.955, 19.612], [3.826, 6.418, 21.951], [6.313, 1.171, 23.71], [3.826, 9.917, 21.953], [6.532, 2.977, 19.542], [6.355, 6.418, 21.753], [1.108, 6.414, 21.774], [5.197, 4.739, 20.006], [6.312, 4.669, 23.708], [3.514, 1.164, 23.771], [0.049, 3.409, 17.855], [8.753, 8.166, 23.774], [1.068, 4.664, 23.731], [6.313, 8.174, 23.703], [9.082, 2.911, 21.959], [5.222, 10.067, 18.154], [3.8, 1.147, 18.526], [3.945, 8.301, 18.23], [10.047, 7.804, 16.373], [10.469, 4.569, 20.17], [0.087, 6.299, 18.26], [6.355, 9.925, 21.75], [2.365, 6.415, 23.354], [0.585, 5.176, 15.797], [1.475, 6.431, 19.708], [9.075, 4.716, 18.614], [10.2, 1.162, 22.254], [6.507, 10.057, 19.696], [7.606, 9.916, 23.338], [2.502, 1.175, 20.02], [1.11, 9.916, 21.773], [4.932, 2.927, 18.142], [2.479, 4.621, 19.478], [2.364, 2.913, 23.354], [5.205, 8.147, 20.034], [10.197, 4.662, 22.256], [10.468, 8.078, 20.124], [7.606, 6.415, 23.341], [2.364, 9.915, 23.354], [9.082, 9.914, 21.957], [2.497, 8.169, 19.813], [5.147, 1.241, 20.138], [6.357, 2.914, 21.751], [1.164, 2.786, 19.603], [4.342, 8.395, 16.181], [10.493, 1.213, 20.091], [7.605, 2.912, 23.34], [3.513, 8.165, 23.77], [4.944, 4.667, 22.235], [3.956, 4.757, 18.136], [6.513, 6.438, 19.601], [1.11, 2.909, 21.772], [3.828, 2.916, 21.955], [9.403, 8.035, 18.362], [3.777, 8.35, 14.305], [7.702, 4.695, 20.08], [4.943, 8.169, 22.232], [4.945, 1.167, 22.234], [2.214, 2.299, 17.778], [1.069, 8.166, 23.731], [8.752, 4.662, 23.772], [5.148, 6.427, 18.06], [10.198, 8.165, 22.256], [7.696, 8.475, 19.374], [2.674, 9.964, 18.066], [0.473, 2.596, 15.004], [1.069, 1.167, 23.731], [8.755, 1.162, 23.773], [7.729, 3.406, 17.905], [9.083, 6.414, 21.962], [3.512, 4.666, 23.769], [2.543, 6.708, 17.743], [1.346, 3.519, 16.432], [10.349, 9.779, 18.179], [1.904, 7.73, 15.013], [8.004, 6.36, 18.116], [0.66, 6.388, 13.08], [2.999, 4.28, 16.407], [1.704, 3.674, 12.971], [10.321, 9.766, 14.967], [8.815, 1.278, 17.243], [5.371, 1.107, 15.255], [6.977, 8.161, 16.012], [3.44, 2.032, 11.94], [1.081, 6.796, 16.404], [7.577, 1.174, 19.376], [8.071, 4.159, 14.858]]}, "structure_after_r2SCAN": {"cell_angstrom": [10.5, 10.5, 29.0], "elements": "Si Si Si O O Si O Si O O O O O Si O Si O Si O O O Si O O Si O O O O O Si Si Si O Si Si O Si O O O O Si O Si O O O O O Si Si O O O Si Si O O O Si O O Si O O O O O O O O Hf O O O Hf O O O O O O O O O O O Hf Hf O O O O Hf O Hf Hf Hf Hf Hf O O O O Hf O Hf O Hf Hf O O O O Hf O O Hf O Hf Hf Hf O O Hf Hf O Hf Hf O O O O Hf O O O O O O O O O Ti O O O Tl O O Tl Tl Tl Tl O Ti O Tl", "tags": "100000100111101010100010000011111100110000011010001111111110111101101000122212212212222111111221112121211212122211211122211221112212212111221221111111111111111", "positions_angstrom": [[4.418, 6.074, 11.835], [4.351, 6.326, 8.809], [2.448, 8.462, 7.961], [2.838, 4.144, 6.12], [7.627, 9.33, 5.263], [5.653, 1.527, 7.71], [5.27, 0.597, 8.976], [7.677, 0.293, 5.957], [6.146, 0.677, 6.391], [7.218, 1.163, 13.856], [5.759, 8.389, 13.544], [3.898, 6.412, 10.335], [8.041, 7.92, 12.129], [7.079, 5.138, 6.063], [8.528, 10.423, 11.853], [1.261, 4.443, 6.37], [2.093, 3.938, 10.286], [0.442, 7.311, 6.311], [4.412, 9.266, 10.576], [1.574, 8.473, 6.577], [0.241, 3.421, 5.569], [9.214, 2.897, 5.886], [7.445, 6.574, 14.32], [8.537, 1.519, 5.226], [8.112, 7.9, 5.893], [5.745, 7.101, 8.651], [7.882, 7.853, 7.514], [10.353, 6.924, 7.762], [9.922, 3.762, 10.118], [7.862, 2.489, 11.581], [9.909, 7.109, 9.355], [8.351, 9.037, 11.004], [6.826, 7.274, 13.027], [0.47, 6.074, 10.045], [7.291, 6.694, 8.503], [4.309, 4.074, 6.799], [6.014, 0.635, 11.508], [0.843, 2.573, 13.351], [3.362, 9.729, 8.308], [4.557, 2.524, 7.111], [8.149, 4.062, 5.501], [8.451, 0.153, 7.375], [8.473, 1.536, 8.243], [9.669, 8.555, 10.13], [2.947, 9.564, 9.935], [7.405, 5.312, 7.655], [1.812, 8.443, 9.494], [3.285, 7.091, 7.875], [7.002, 2.208, 8.313], [9.685, 7.836, 5.458], [5.721, 10.191, 10.241], [7.38, 1.064, 12.288], [8.396, 6.498, 9.644], [3.514, 6.867, 12.89], [9.187, 1.341, 9.688], [9.321, 2.47, 10.877], [2.79, 0.716, 12.318], [7.055, 9.277, 10.014], [10.282, 2.268, 12.174], [4.376, 4.826, 8.234], [2.904, 3.582, 11.645], [6.007, 6.298, 11.993], [4.185, 4.473, 11.946], [0.749, 4.528, 9.582], [0.984, 4.418, 7.99], [2.175, 10.524, 10.97], [3.704, 10.245, 13.181], [9.368, 2.627, 7.483], [1.664, 1.172, 13.389], [7.318, 6.586, 5.328], [1.026, 5.926, 5.733], [5.529, 4.662, 5.873], [1.106, 10.583, 19.338], [3.67, 7.055, 21.667], [6.158, 1.808, 23.426], [3.67, 10.554, 21.669], [6.384, 3.604, 19.246], [6.2, 7.055, 21.47], [0.953, 7.051, 21.49], [5.048, 5.368, 19.725], [6.157, 5.306, 23.424], [3.358, 1.801, 23.487], [-0.103, 3.994, 17.604], [8.597, 8.802, 23.49], [0.912, 5.301, 23.447], [6.158, 8.811, 23.42], [8.927, 3.548, 21.675], [5.093, 10.697, 17.856], [3.662, 1.772, 18.262], [3.807, 8.925, 17.988], [9.983, 8.389, 16.099], [10.317, 5.198, 19.89], [-0.053, 6.897, 17.988], [6.199, 10.562, 21.466], [2.209, 7.052, 23.07], [0.347, 5.673, 15.543], [1.326, 7.045, 19.443], [8.926, 5.332, 18.332], [10.045, 1.799, 21.97], [6.371, 10.695, 19.415], [7.45, 10.553, 23.054], [2.361, 1.802, 19.751], [0.954, 10.553, 21.489], [4.774, 3.557, 17.854], [2.332, 5.233, 19.216], [2.209, 3.55, 23.07], [5.068, 8.783, 19.746], [10.042, 5.299, 21.972], [10.319, 8.693, 19.838], [7.45, 7.052, 23.057], [2.209, 10.552, 23.07], [8.927, 10.55, 21.673], [2.354, 8.788, 19.551], [5.003, 1.869, 19.851], [6.202, 3.551, 21.467], [1.014, 3.41, 19.348], [4.28, 8.891, 15.948], [10.343, 1.842, 19.802], [7.45, 3.549, 23.056], [3.357, 8.802, 23.486], [4.788, 5.304, 21.951], [3.805, 5.389, 17.879], [6.372, 7.06, 19.327], [0.954, 3.546, 21.488], [3.673, 3.553, 21.671], [9.278, 8.658, 18.083], [3.764, 8.497, 14.122], [7.557, 5.309, 19.797], [4.788, 8.806, 21.948], [4.79, 1.804, 21.95], [2.074, 2.909, 17.52], [0.913, 8.803, 23.447], [8.596, 5.299, 23.488], [5.024, 7.032, 17.794], [10.043, 8.802, 21.972], [7.569, 9.131, 19.075], [2.552, 10.582, 17.804], [0.419, 2.947, 14.845], [0.914, 1.804, 23.447], [8.6, 1.798, 23.489], [7.571, 4.044, 17.595], [8.927, 7.051, 21.678], [3.356, 5.303, 23.485], [2.41, 7.308, 17.497], [1.214, 4.054, 16.204], [10.228, 10.395, 17.9], [1.84, 8.05, 14.716], [7.872, 6.993, 17.861], [0.675, 6.514, 12.981], [2.81, 4.924, 16.151], [1.82, 3.782, 12.853], [9.92, 10.252, 14.554], [8.714, 1.814, 17.0], [5.207, 1.366, 15.022], [6.915, 8.634, 15.795], [3.457, 2.066, 11.726], [0.94, 7.288, 16.15], [7.433, 1.816, 19.102], [7.985, 4.328, 14.739]]}, "run_times": ["melt and quench of 2 cells with the learned potential PET-MAD, 64 runs (159 atoms): 1,997 to 5,311 s each on 4 vCPUs (AMD EPYC, Intel Xeon).", "r²SCAN relaxation, 125 runs (159 atoms): 112 to 1,273 s each on 16 vCPUs (AMD EPYC, Intel Xeon).", "HSE06 single point, 4 runs (159 atoms): 459 to 720 s each on 16 vCPUs (AMD EPYC)."]}